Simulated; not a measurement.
{"formula": "LaCrO3", "space_group": "R-3c", "property": "lattice thermal conductivity", "of": {"temperature_K": 600}, "method": {"name": "the phonons' Boltzmann equation with three-phonon, four-phonon and isotope scattering but none by spins, and wave-like tunnelling between branches, on forces from r²SCAN+U", "program": "The DFT code, phono3py 4.13 and FourPhonon 1.3, with our own scripts for the force constants", "known_error": "In our test of r²SCAN near 300 K on 7 crystals with such strongly damped phonons, it was typically a factor of 1.4 from the measured value, and mostly too low. None of those was a metal or a magnet, or held hydrogen."}, "notes": ["The crystal is taken as perfectly ordered, and any mixing of its elements on one kind of site, as in a solid solution, would usually lower the conductivity, and greatly if their masses differ widely.", "The conductivity is a mean over directions, for the perfect lattice as it is at 0 K, whether or not that survives to this temperature.", "The force constants were fitted to the forces in 96 randomly displaced supercells, with Born charges found by perturbation theory with PBEsol+U, on the crystal as relaxed in that, with a U of 2.8 eV on Cr.", "The forces are those of the antiferromagnetic state that was calculated, at 0 K. Heat that the spins carry is left out, and so is their scattering of phonons. That scattering would lower the lattice's part, above all where the spins are disordered. In our test at 300 K, MnF₂, MnO and MnTe, and NiO and Fe₂O₃ with a U, came out at 0.7 to 1.4 times their measured conductivities, but Cr₂O₃ at 3.4 times.", "The strongest bonds set the cubic forces' share, which says little of a loosely held atom.", "The carriers' medians are weighted by the heat that each mode carries, and that of the free path needn't be the product of the other two. These medians follow whichever modes still carry the heat, so more scattering can raise them.", "Branches are counted from the lowest at each wavevector.", "The phonons' mesh has 1,215 wavevectors, and a listed mode's share of the heat is that of all its equivalent wavevectors together. The modes nearest Γ also stand for the longer waves that the mesh misses, so their shares, and those of the lowest frequencies, depend on the mesh. The four-phonon rates are sampled at random, so the lifetime and share of a mode that is scattered mostly that way can be far off.", "Tunnelling between branches is in the conductivity, and is left out of the shares of the heat and of the medians.", "The grains' walls are taken to scatter every phonon. The values by axis within one grain have the bulk crystal's tunnelling.", "The heat capacity and the diffusivity too are the vibrations' alone.", "Wavevectors q are in the reciprocal axes of the conventional cell.", "The remaining notes are on the crystal's structure and ground state.", "In our tests on oxides, the gap in r²SCAN with a U missed measured ones by 0.5 eV on average, and was about as often too wide as too narrow.", "r²SCAN+U can choose the wrong magnetic order, or give one to a crystal that really has none."], "caution": "Some of these results are doubtful; see the notes after them.", "structure": {"cell": {"a": 5.534, "c": 13.298}, "sites": [["La", "6a", 0, 0, 0.25], ["Cr", "6b", 0, 0, 0], ["O", "18e", 0.438, 0, 0.25]], "relaxed_in": "r²SCAN+U (U = 1 eV on Cr)", "starting_structure": "a calculated one from the Materials Project"}, "values": {"conductivity_W_per_m_K": 2.0, "conductivity_by_axis_W_per_m_K": {"a": 1.9, "b": 1.9, "c": 2.4}, "isotopically_pure_conductivity_W_per_m_K": 2.0, "conductivity_in_100_nm_grains_W_per_m_K": 2.0, "conductivity_by_axis_within_one_100_nm_grain_W_per_m_K": {"a": 1.8, "b": 1.8, "c": 2.3}, "frequency_below_which_heat_is_carried_in_100_nm_grains_cm-1": {"50%": 189, "90%": 410}, "percent_of_heat_by_the_lowest_three_branches_in_100_nm_grains": 36, "lattice_thermal_diffusivity_mm2_per_s": 0.62, "isochoric_heat_capacity_MJ_per_m3_K": 3.29, "heat_carriers": {"median_free_path_nm": 1.3, "median_speed_km_per_s": 2.6, "median_lifetime_ps": 0.55, "percent_of_heat_capacity_that_carries_half_the_heat": 6.7}, "frequency_below_which_heat_is_carried_cm-1": {"50%": 177, "90%": 404}, "percent_of_heat_by_frequency_cm-1": {"0 to 50": 14, "50 to 100": 25, "100 to 150": 9, "150 to 200": 6, "200 to 250": 7, "250 to 300": 11, "300 to 350": 11, "350 to 400": 7, "400 to 450": 3, "450 to 500": 4, "over 500": 4}, "percent_of_heat_by_branch": {"1": 14, "2": 20, "3": 4, "4": 3, "5": 3, "6": 3, "7 to 30": 53}, "modes_that_carry_the_most_heat": [{"branch": 2, "at": "q = (0, 1/9, 1/5)", "equivalent_wavevectors": 6, "frequency_cm-1": 34, "speed_km_per_s": 3.6, "lifetime_ps": 8.7, "percent_of_heat": 2.1}, {"branch": 1, "at": "q = (1/9, 0, 0)", "equivalent_wavevectors": 6, "frequency_cm-1": 28, "speed_km_per_s": 3.7, "lifetime_ps": 5.4, "percent_of_heat": 1.8}, {"branch": 1, "at": "q = (0, 1/9, 1/5)", "equivalent_wavevectors": 6, "frequency_cm-1": 34, "speed_km_per_s": 3.4, "lifetime_ps": 5.8, "percent_of_heat": 1.3}, {"branch": 2, "at": "q = (1/9, 0, 0)", "equivalent_wavevectors": 6, "frequency_cm-1": 29, "speed_km_per_s": 3.8, "lifetime_ps": 2.8, "percent_of_heat": 1.0}, {"branch": 2, "at": "q = (0, 1/9, 2/5)", "equivalent_wavevectors": 6, "frequency_cm-1": 47, "speed_km_per_s": 3.5, "lifetime_ps": 5.3, "percent_of_heat": 0.9}, {"branch": 2, "at": "q = (1/9, 1/9, 1/5)", "equivalent_wavevectors": 12, "frequency_cm-1": 52, "speed_km_per_s": 3.2, "lifetime_ps": 3.0, "percent_of_heat": 0.9}, {"branch": 2, "at": "q = (1/9, 0, 1/5)", "equivalent_wavevectors": 6, "frequency_cm-1": 34, "speed_km_per_s": 3.5, "lifetime_ps": 3.5, "percent_of_heat": 0.8}, {"branch": 2, "at": "q = (1/9, 1/9, 2/5)", "equivalent_wavevectors": 12, "frequency_cm-1": 59, "speed_km_per_s": 3.1, "lifetime_ps": 3.1, "percent_of_heat": 0.8}], "heat_capacity_weighted_anharmonic_linewidth_percent_of_frequency": 6.1, "cubic_forces_at_classical_thermal_displacements_percent_of_harmonic": 19, "four_phonon_percent_of_heat_carrying_phonons_scattering": 26, "tunnelling_percent_of_conductivity": 27}, "ground_state": {"method": "r²SCAN+U", "program": "dft", "energy_above_hull_meV_per_atom": 0, "magnetic_order": "antiferromagnetic"}, "notes_on_the_results": {"notes": ["The conductivity would be 37% higher without four-phonon scattering, and 1% lower in the relaxation-time approximation.", "Our own correction for the longest sound waves, which phono3py's mesh samples poorly, gives 3% of the conductivity.", "Tunnelling isn't calculated again for the mean values without four-phonon scattering, with one isotope of each element and in grains, but is held at 0.55 W/(m K).", "By the fitted force constants, the lowest optical mode at Γ is 49 cm⁻¹, with 81% of its kinetic energy on O and 19% on La; and the lowest mode of the waves that double the cell, at q = (0, 1/2, 1), is 64 cm⁻¹, with 72% of its kinetic energy on La and 28% on O.", "At 600 K its phonons are strongly damped. Heat then also shifts their frequencies, which is left out, and can change the value by a third or more.", "A separate calculation of its harmonic spectrum, by frozen waves, found no imaginary mode at its own wavevectors."]}, "run_times": {"this_property": ["Drawing of randomly displaced supercells: 2 s on 4 vCPUs (AMD EPYC).", "r²SCAN+U single point, 84 runs (spin-polarised): from 10 s (40 atoms, 2×2×2 k-mesh) to 60 s (50 atoms, 2×2×2 k-mesh) on 16 vCPUs (AMD EPYC), summing to 28 min.", "r²SCAN+U single point, 16 runs (30 atoms, spin-polarised): from 25 s (9 k-points) to 35 s (12 k-points) on 4 vCPUs (AMD EPYC), summing to 8.3 min.", "PBEsol+U single point, 2 runs (10 atoms, spin-polarised): 7 s (80 k-points) and 12 s (7×7×7 k-mesh) on 4 vCPUs (AMD EPYC).", "PBEsol+U relaxation (10 atoms, 80 k-points, spin-polarised, 6 steps): 10 s on 4 vCPUs (AMD EPYC).", "PBEsol+U single point with band energies (10 atoms, 7×7×7 k-mesh, bands at 92 k-points, spin-polarised): 13 s on 16 vCPUs (AMD EPYC).", "PBEsol+U single point with band energies (10 atoms, 7×7×7 k-mesh, bands at 22 k-points, spin-polarised): 14 s on 4 vCPUs (AMD EPYC).", "PBEsol+U DFPT permittivity and Born charges with their ground state (10 atoms, 5×5×5 k-mesh, spin-polarised): 72 s on 16 vCPUs (AMD EPYC).", "phono3py and FourPhonon, phonon Boltzmann transport with three-phonon scattering and randomly sampled four-phonon processes, after a fit of force constants to given forces (10 atoms, 1,215 three-phonon q-points): 2.2 min on 16 vCPUs (Intel Xeon).", "Together these used 9.0 vCPU-hours."]}}